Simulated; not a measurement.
{"formula": "ZnMnSnO4", "space_group": "P4_122", "property": "infrared spectrum", "method": {"name": "r²SCAN+U (U = 1.7 eV on Mn), from the harmonic vibrations at Γ and the Born charges, with those charges from Berry phases, and with the electronic permittivity in HSE06", "program": "dft", "known_error": "In our tests of r²SCAN on 200 measured infrared and Raman lines of 41 crystals, half of the frequencies were within 1.6% and nine in ten within 7%, soft ones worst, but no intensity was compared with a measurement; none of those tests was on a magnet."}, "notes": ["By symmetry, the optical modes are 9A1 + 10B1 + 11B2, seen in Raman spectra alone; 11A2, seen in infrared spectra alone; and 20E, seen in both Raman and infrared spectra.", "Only a few kinds of bond are examined in naming a mode's motion, so it may also stretch others.", "The lines are at their harmonic, transverse frequencies. Stability away from Γ wasn't calculated. Intensities are areas, averaged over directions and for a mole of the formula as it's written. A relative one has the largest as 100, and is null where symmetry forbids the line. Brackets give the direction of the field that is absorbed. Only the main shares of the kinetic energy are given.", "The values leave out spin–orbit coupling.", "The remaining notes are on the crystal's structure and ground state.", "In our tests on oxides of divalent Mn or Ni, the gap in r²SCAN with a U was mostly too narrow, by up to 1.8 eV.", "r²SCAN+U can choose the wrong magnetic order, or give one to a crystal that really has none."], "caution": "Some of these results are doubtful; see the notes after them.", "structure": {"cell": {"a": 6.229, "c": 8.743}, "sites": [["Zn", "4a", 0, 0.2292, 0], ["Mn", "4c", 0.2506, 0.2506, 0.375], ["Sn", "4b", 0.5, 0.2383, 0], ["O", "8d", 0.0204, 0.2562, 0.7585], ["O", "8d", 0.259, 0.4763, 0.987]], "relaxed_in": "r²SCAN+U (U = 1.7 eV on Mn)", "starting_structure": "a calculated one from the Open Quantum Materials Database"}, "values": {"infrared_active_lines": 31, "strongest_line_cm-1": 378, "its_intensity_km_per_mol": 643, "total_intensity_km_per_mol": 4149, "highest_polar_longitudinal_frequency_cm-1": 657, "lines": [{"frequency_cm-1": 84, "symmetry": "A2 (∥ c)", "relative_intensity": 0, "raman_active": false, "kinetic_energy": "Sn 42%, Zn 38%"}, {"frequency_cm-1": 91, "symmetry": "B1", "relative_intensity": null, "raman_active": true, "kinetic_energy": "Sn 59%, Zn 19%"}, {"frequency_cm-1": 95, "symmetry": "B2", "relative_intensity": null, "raman_active": true, "kinetic_energy": "Sn 47%, Zn 35%"}, {"frequency_cm-1": 100, "symmetry": "E (⊥ c)", "relative_intensity": 0, "raman_active": true, "kinetic_energy": "Zn 59%, Sn 35%"}, {"frequency_cm-1": 107, "symmetry": "A1", "relative_intensity": null, "raman_active": true, "kinetic_energy": "Mn 38%, Zn 30%, Sn 22%"}, {"frequency_cm-1": 107, "symmetry": "B1", "relative_intensity": null, "raman_active": true, "kinetic_energy": "Zn 65%, Mn 24%"}, {"frequency_cm-1": 129, "symmetry": "E (⊥ c)", "relative_intensity": 4, "raman_active": true, "kinetic_energy": "Zn 48%, Sn 29%"}, {"frequency_cm-1": 145, "symmetry": "B2", "relative_intensity": null, "raman_active": true, "kinetic_energy": "Mn 53%, Zn 21%, O 18%"}, {"frequency_cm-1": 150, "symmetry": "A2 (∥ c)", "relative_intensity": 0, "raman_active": false, "kinetic_energy": "Mn 50%, Sn 24%"}, {"frequency_cm-1": 155, "symmetry": "E (⊥ c)", "relative_intensity": 0, "raman_active": true, "kinetic_energy": "Sn 38%, Mn 35%, Zn 19%"}, {"frequency_cm-1": 157, "symmetry": "E (⊥ c)", "relative_intensity": 2, "raman_active": true, "kinetic_energy": "Zn 45%, Mn 33%"}, {"frequency_cm-1": 164, "symmetry": "B2", "relative_intensity": null, "raman_active": true, "kinetic_energy": "Zn 70%, Sn 21%"}, {"frequency_cm-1": 165, "symmetry": "A1", "relative_intensity": null, "raman_active": true, "kinetic_energy": "Zn 60%, Sn 34%"}, {"frequency_cm-1": 165, "symmetry": "A2 (∥ c)", "relative_intensity": 0, "raman_active": false, "kinetic_energy": "Zn 50%, Mn 36%"}, {"frequency_cm-1": 170, "symmetry": "E (⊥ c)", "relative_intensity": 2, "raman_active": true, "kinetic_energy": "Mn 65%, O 19%"}, {"frequency_cm-1": 173, "symmetry": "B1", "relative_intensity": null, "raman_active": true, "kinetic_energy": "Mn 84%, O 15%"}, {"frequency_cm-1": 174, "symmetry": "A2 (∥ c)", "relative_intensity": 5, "raman_active": false, "kinetic_energy": "O 32%, Mn 29%, Sn 22%"}, {"frequency_cm-1": 192, "symmetry": "E (⊥ c)", "relative_intensity": 0, "raman_active": true, "kinetic_energy": "Mn 53%, Zn 16%, Sn 16%"}, {"frequency_cm-1": 214, "symmetry": "B2", "relative_intensity": null, "raman_active": true, "kinetic_energy": "Sn 57%, Zn 20%"}, {"frequency_cm-1": 221, "symmetry": "E (⊥ c)", "relative_intensity": 14, "raman_active": true, "kinetic_energy": "O 51%, Mn 29%"}, {"frequency_cm-1": 228, "symmetry": "A2 (∥ c)", "relative_intensity": 4, "raman_active": false, "kinetic_energy": "O 55%, Mn 20%, Zn 19%"}, {"frequency_cm-1": 235, "symmetry": "B1", "relative_intensity": null, "raman_active": true, "kinetic_energy": "Mn 53%, Sn 21%"}, {"frequency_cm-1": 243, "symmetry": "A1", "relative_intensity": null, "raman_active": true, "kinetic_energy": "Mn 49%, Sn 30%"}, {"frequency_cm-1": 256, "symmetry": "B2", "relative_intensity": null, "raman_active": true, "kinetic_energy": "O 63%, Mn 19%"}, {"frequency_cm-1": 268, "symmetry": "E (⊥ c)", "relative_intensity": 4, "raman_active": true, "kinetic_energy": "Zn 34%, Sn 32%, O 30%"}, {"frequency_cm-1": 275, "symmetry": "A1", "relative_intensity": null, "raman_active": true, "kinetic_energy": "O 91%"}, {"frequency_cm-1": 279, "symmetry": "E (⊥ c)", "relative_intensity": 40, "raman_active": true, "kinetic_energy": "Mn 26%, O 26%, Zn 25%"}, {"frequency_cm-1": 281, "symmetry": "A2 (∥ c)", "relative_intensity": 21, "raman_active": false, "kinetic_energy": "Zn 34%, O 25%, Mn 23%"}, {"frequency_cm-1": 287, "symmetry": "B1", "relative_intensity": null, "raman_active": true, "kinetic_energy": "O 86%"}, {"frequency_cm-1": 307, "symmetry": "E (⊥ c)", "relative_intensity": 34, "raman_active": true, "kinetic_energy": "O 78%"}, {"frequency_cm-1": 323, "symmetry": "A2 (∥ c)", "relative_intensity": 71, "raman_active": false, "kinetic_energy": "O 78%"}, {"frequency_cm-1": 325, "symmetry": "B2", "relative_intensity": null, "raman_active": true, "kinetic_energy": "Sn 38%, O 31%, Zn 30%"}, {"frequency_cm-1": 330, "symmetry": "E (⊥ c)", "relative_intensity": 48, "raman_active": true, "kinetic_energy": "O 88%"}, {"frequency_cm-1": 331, "symmetry": "B2", "relative_intensity": null, "raman_active": true, "kinetic_energy": "O 85%"}, {"frequency_cm-1": 357, "symmetry": "A1", "relative_intensity": null, "raman_active": true, "kinetic_energy": "O 93%"}, {"frequency_cm-1": 378, "symmetry": "A2 (∥ c)", "relative_intensity": 33, "raman_active": false, "kinetic_energy": "O 79%"}, {"frequency_cm-1": 378, "symmetry": "E (⊥ c)", "relative_intensity": 100, "raman_active": true, "kinetic_energy": "O 87%"}, {"frequency_cm-1": 388, "symmetry": "B1", "relative_intensity": null, "raman_active": true, "kinetic_energy": "O 89%"}, {"frequency_cm-1": 395, "symmetry": "E (⊥ c)", "relative_intensity": 34, "raman_active": true, "kinetic_energy": "O 91%"}, {"frequency_cm-1": 419, "symmetry": "A2 (∥ c)", "relative_intensity": 10, "raman_active": false, "kinetic_energy": "O 96%", "motion": "stretches Sn–O"}, {"frequency_cm-1": 434, "symmetry": "B2", "relative_intensity": null, "raman_active": true, "kinetic_energy": "O 86%", "motion": "stretches Sn–O"}, {"frequency_cm-1": 452, "symmetry": "E (⊥ c)", "relative_intensity": 30, "raman_active": true, "kinetic_energy": "O 95%", "motion": "stretches Sn–O and Mn–O"}, {"frequency_cm-1": 459, "symmetry": "A1", "relative_intensity": null, "raman_active": true, "kinetic_energy": "O 99%", "motion": "stretches Sn–O"}, {"frequency_cm-1": 469, "symmetry": "B1", "relative_intensity": null, "raman_active": true, "kinetic_energy": "O 95%"}, {"frequency_cm-1": 472, "symmetry": "B2", "relative_intensity": null, "raman_active": true, "kinetic_energy": "O 97%", "motion": "stretches Sn–O and Mn–O"}, {"frequency_cm-1": 484, "symmetry": "B1", "relative_intensity": null, "raman_active": true, "kinetic_energy": "O 98%", "motion": "stretches Sn–O and Mn–O"}, {"frequency_cm-1": 484, "symmetry": "E (⊥ c)", "relative_intensity": 8, "raman_active": true, "kinetic_energy": "O 96%", "motion": "stretches Sn–O"}, {"frequency_cm-1": 493, "symmetry": "B1", "relative_intensity": null, "raman_active": true, "kinetic_energy": "O 89%", "motion": "stretches Sn–O"}, {"frequency_cm-1": 501, "symmetry": "A2 (∥ c)", "relative_intensity": 70, "raman_active": false, "kinetic_energy": "O 89%", "motion": "stretches Sn–O and Mn–O"}, {"frequency_cm-1": 508, "symmetry": "A1", "relative_intensity": null, "raman_active": true, "kinetic_energy": "O 96%", "motion": "stretches Mn–O"}, {"frequency_cm-1": 510, "symmetry": "E (⊥ c)", "relative_intensity": 7, "raman_active": true, "kinetic_energy": "O 92%"}, {"frequency_cm-1": 537, "symmetry": "E (⊥ c)", "relative_intensity": 97, "raman_active": true, "kinetic_energy": "O 93%", "motion": "stretches Sn–O and Mn–O"}, {"frequency_cm-1": 550, "symmetry": "B2", "relative_intensity": null, "raman_active": true, "kinetic_energy": "O 96%", "motion": "stretches Sn–O"}, {"frequency_cm-1": 551, "symmetry": "A2 (∥ c)", "relative_intensity": 2, "raman_active": false, "kinetic_energy": "O 91%", "motion": "stretches Sn–O and Mn–O"}, {"frequency_cm-1": 559, "symmetry": "E (⊥ c)", "relative_intensity": 0, "raman_active": true, "kinetic_energy": "O 93%", "motion": "stretches Sn–O"}, {"frequency_cm-1": 565, "symmetry": "A1", "relative_intensity": null, "raman_active": true, "kinetic_energy": "O 94%", "motion": "stretches Sn–O"}, {"frequency_cm-1": 601, "symmetry": "B1", "relative_intensity": null, "raman_active": true, "kinetic_energy": "O 98%", "motion": "stretches Sn–O"}, {"frequency_cm-1": 602, "symmetry": "E (⊥ c)", "relative_intensity": 0, "raman_active": true, "kinetic_energy": "O 95%", "motion": "stretches Sn–O and Mn–O"}, {"frequency_cm-1": 631, "symmetry": "B2", "relative_intensity": null, "raman_active": true, "kinetic_energy": "O 97%", "motion": "stretches Sn–O and Mn–O"}, {"frequency_cm-1": 635, "symmetry": "E (⊥ c)", "relative_intensity": 6, "raman_active": true, "kinetic_energy": "O 96%", "motion": "stretches Sn–O and Mn–O"}, {"frequency_cm-1": 649, "symmetry": "A1", "relative_intensity": null, "raman_active": true, "kinetic_energy": "O 99%", "motion": "stretches Mn–O and Sn–O"}]}, "ground_state": {"method": "r²SCAN+U", "program": "dft", "energy_above_hull_meV_per_atom": 0, "magnetic_order": "antiferromagnetic"}, "notes_on_the_results": {"notes": ["Those differ slightly, which adds to the error of any difference between the runs, and can by itself fail a check.", "The field's k-mesh was a little too coarse. So HSE06's response is corrected by half of the change that PBEsol+U shows from that mesh to a converged one, since HSE06's electronic permittivity changed by about that share in our tests. Uncorrected, the mean electronic permittivity is 3.80. In our tests HSE06's electronic permittivity was 5% below the measured one in MnO, and 7 to 25% below PBEsol+U's in four oxides.", "The second strongest line, at 537 cm⁻¹, is 97% as strong as the strongest, so a small error could make them change places.", "The Born charges, as means over directions and each element's atoms, are 2.24 for Zn, 2.33 for Mn, 3.81 for Sn and −2.10 for O. A line's dipole needn't follow from the mean Born charges, since their principal values run from 1.91 to 2.74 for Zn."]}, "run_times": {"this_property": ["r²SCAN+U finite-difference Γ-point phonons with their ground state (28 atoms, 75 k-points, spin-polarised): 16 min on 16 vCPUs (AMD EPYC).", "r²SCAN+U single point with Berry-phase polarisation, 22 runs (28 atoms, 100 k-points, spin-polarised): 31 to 62 s each on 16 vCPUs (AMD EPYC), summing to 20 min.", "HSE06 single point (28 atoms, 18 k-points, spin-polarised): 70 s on 16 vCPUs (AMD EPYC).", "HSE06 DFPT permittivity and Born charges with their ground state (28 atoms, 18 k-points, spin-polarised): 19 min on 32 vCPUs (AMD EPYC).", "PBEsol+U single point (28 atoms, 36 k-points, spin-polarised): 32 s on 4 vCPUs (AMD EPYC).", "PBEsol+U single point (28 atoms, 108 k-points, spin-polarised): 23 s on 16 vCPUs (AMD EPYC).", "PBEsol+U single point with band energies, 2 runs (28 atoms, 108 k-points, spin-polarised): 23 s (bands at 4 k-points) and 40 s (bands at 58 k-points) on 16 vCPUs (AMD EPYC).", "PBEsol+U DFPT permittivity and Born charges with their ground state (28 atoms, 18 k-points, spin-polarised): 2.1 min on 16 vCPUs (AMD EPYC).", "PBEsol+U DFPT permittivity and Born charges with their ground state (28 atoms, 64 k-points, further k-points of its own for the field's response, spin-polarised): 4.7 min on 16 vCPUs (AMD EPYC).", "Together these used 22 vCPU-hours."]}}